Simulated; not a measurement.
{"formula": "ZrNiSn", "space_group": "F-43m", "property": "relaxed structure and ground state", "method": {"name": "PBE", "program": "VASP 6.6.1", "in_general": "The crystal is relaxed with density functional theory in VASP, a plane-wave PAW code, using PBE, a GGA functional, with spin. DFT starts from a learned potential's guess (PET-MAD or PET-OMat) where that lies near the starting structure, and from the starting structure too where the guess goes far. A few collinear magnetic orders are tried wherever a moment survives, and the relaxation keeps the starting symmetry unless such an order lowers it. All this is at 0 K, for perfectly ordered crystals, without zero-point energy, spin–orbit coupling, a Hubbard U or long-range dispersion forces. VASP gives the energies, forces and stresses, and our own optimiser moves the atoms and the cell, with the stress corrected for the finite cutoff."}, "values": {"volume_Å3_per_atom": 19.4, "density_g_per_cm3": 7.67, "formation_energy_eV_per_atom": -0.696, "band_gap_eV": 0.5, "least_direct_gap_eV": 0.91, "magnetic_order": "none"}, "structure": {"cell": {"a": 6.151}, "sites": [["Zr", "4a", 0, 0, 0], ["Ni", "4c", 0.25, 0.25, 0.25], ["Sn", "4b", 0.5, 0.5, 0.5]], "relaxed_in": "PBE", "starting_structure": "a calculated one from the Materials Project", "before_relaxation": {"space_group": "F-43m", "cell": {"a": 6.115}, "sites": [["Zr", "4a", 0, 0, 0], ["Ni", "4c", 0.25, 0.25, 0.25], ["Sn", "4b", 0.5, 0.5, 0.5]]}}, "notes_on_the_results": {"notes": ["Relaxed ZrNiSn: space group F-43m, 3 atoms in the primitive cell, 19.40 Å³ per atom, 7.67 g/cm³", "Neighbours: Zr has 4 Ni at 2.66 Å and 6 Sn at 3.08 Å. Ni has 4 Sn at 2.66 Å and 4 Zr at 2.66 Å. Sn has 4 Ni at 2.66 Å and 6 Zr at 3.08 Å.", "Formation energy: −0.696 eV per atom, from hcp Zr (space group P6_3/mmc), ferromagnetic fcc Ni (space group Fm-3m) and grey Sn (space group Fd-3m).", "Magnetism: no moments survive from a start with parallel spins.", "Band gap (PBE): 0.50 eV, indirect, from Γ to X. The least direct gap is 0.91 eV, at X."]}, "run_times": {"this_calculation": ["VASP, PBE single point, 3 runs (3 atoms): from 13 s (7×7×7 k-mesh) to 30 s (5×5×5 k-mesh, spin-polarised, light settings) on 16 vCPUs (AMD EPYC), summing to 60 s.", "The learned potential PET-OMat, finite-difference Hessian to precondition DFT's relaxation (3 atoms): 9 s on 4 vCPUs (AMD EPYC).", "VASP, PBE relaxation (3 atoms, 6×6×6 k-mesh, 2 steps): 20 s on 16 vCPUs (Intel Xeon).", "VASP, PBE single point with band energies (3 atoms, 7×7×7 k-mesh, bands at 96 k-points): 36 s on 16 vCPUs (AMD EPYC).", "Together these used 32 vCPU-minutes."]}}